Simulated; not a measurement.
{"formula": "CrGeMoO6", "space_group": "P4_2nm", "property": "electronic permittivity and Born charges", "method": {"name": "HSE06 perturbation theory, with the ions held, on the structure from r²SCAN+U (U = 1 eV on Cr and 2.7 eV on Mo), in its magnetic order", "program": "dft", "known_error": "In our tests of HSE06 on 15 magnetic insulators, beside four in which it gave no value or didn't finish, the electronic permittivity was typically 6% from the measured one, and no crystal's mean error was much over 10%, except in two compounds of Eu, whose values were 20 and 51% too high, but no tested crystal had a moment on a 4d or 5d metal."}, "notes": ["The indices and the reflectance, at normal incidence, hold well below the gap and above the vibrations, and the polarisability is by Clausius and Mossotti's relation. A single permittivity is a mean over directions, and the single index and the reflectance follow from the mean electronic permittivity. The principal indices are listed lowest first, and the birefringence is their spread.", "Tensors have x along a and y in the plane of a and b, and a Born tensor is that of the atom at its site's listed position, with a row for each direction of the field. An element's sites are numbered in the structure's order.", "The structure's stability wasn't tested in HSE06.", "The remaining notes are on the crystal's structure and ground state.", "The gap in r²SCAN+U may be too narrow, but a U on Mo or W can also open a gap in a crystal that is really a metal.", "r²SCAN+U can choose the wrong magnetic order, or give one to a crystal that really has none."], "caution": "Some of these results are doubtful; see the notes after them.", "structure": {"cell": {"a": 4.508, "c": 8.976}, "sites": [["Cr", "2a", 0, 0, 0], ["Ge", "2a", 0, 0, 0.335], ["Mo", "2a", 0, 0, 0.668], ["O", "4c", 0.1919, 0.1919, 0.4967], ["O", "4c", 0.1952, 0.1952, 0.1745], ["O", "4c", 0.2041, 0.2041, 0.8355]], "relaxed_in": "r²SCAN+U (U = 1 eV on Cr and 2.7 eV on Mo)", "starting_structure": "a calculated one from the Alexandria database"}, "values": {"electronic_permittivity": 5.72, "refractive_index": 2.39, "principal_refractive_indices": [2.336, 2.336, 2.498], "birefringence": 0.161, "reflectance_below_the_gap": 0.168, "electronic_polarisability_Å3_per_formula_unit": 13.3, "electronic_permittivity_tensor": [[5.46, 0, 0], [0, 5.46, 0], [0, 0, 6.24]], "born_charges_e": [{"site": "Cr", "mean": 3.49, "tensor": [[3.33, -0.55, 0], [-0.55, 3.33, 0], [0, 0, 3.82]]}, {"site": "Ge", "mean": 4.87, "tensor": [[4.77, -0.54, 0], [-0.54, 4.77, 0], [0, 0, 5.06]]}, {"site": "Mo", "mean": 6.87, "tensor": [[6.62, -1.56, 0], [-1.56, 6.62, 0], [0, 0, 7.37]]}, {"site": "O1", "mean": -2.4, "tensor": [[-2.17, -0.89, 0.62], [-0.89, -2.17, 0.62], [0.45, 0.45, -2.85]]}, {"site": "O2", "mean": -2.75, "tensor": [[-3.03, -1.77, 0.14], [-1.77, -3.03, 0.14], [-0.06, -0.06, -2.19]]}, {"site": "O3", "mean": -2.47, "tensor": [[-2.17, -0.91, -0.39], [-0.91, -2.17, -0.39], [-0.59, -0.59, -3.08]]}]}, "ground_state": {"method": "r²SCAN+U", "program": "dft", "energy_above_hull_meV_per_atom": 3, "magnetic_order": "antiferromagnetic"}, "notes_on_the_results": {"notes": ["Where the gap without exact exchange is narrow or closed, as it is here, HSE06's electronic permittivity can be far off."]}, "run_times": {"this_property": ["HSE06 single point (18 atoms, 75 k-points, spin-polarised): 2.8 min on 16 vCPUs (AMD EPYC).", "HSE06 DFPT permittivity and Born charges with their ground state (18 atoms, 75 k-points, further k-points of its own for the field's response, spin-polarised): 8.7 min on 32 vCPUs (Intel Xeon).", "Together these used 5.4 vCPU-hours."]}}